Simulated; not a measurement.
{"formula": "Ag2HgSnS4", "space_group": "I-42m", "property": "orbital make-up of the electronic states", "method": {"name": "r²SCAN+rVV10, with Löwdin's projections of the states", "program": "our DFT code", "known_error": "In our tests on 61 crystals, our DFT code and VASP agreed within 0.05 eV on a centre and 1 point on a share nine times in ten, but another choice of orbitals often changes a share by 10 to 60% of itself, and typically moves a centre by 0.1 eV, or by 0.3 for an early metal's d and 0.7 for a metal's p."}, "notes": ["Our DFT code projects the states on free atoms' orbitals, made orthogonal by Löwdin's method, and our own script averages over energy, so counts and shares are approximate.", "A shell's centre is the mean energy of the middle 80% of its filled states, over all its element's atoms, and its marks are the means around their 10% and 90% points. Its count includes its share of the bonds, so a formally empty shell has one too.", "Energies are from the valence-band top, and states are counted down to −12 eV, or −17 for Hg 5d, Sn 5s, Sn 5p and S 3p. A shell may have gaps between its marks, so its centre is a mean and needn't be a level. Weight in a distant band can pull a mark far out, and the centre too.", "The shares of the highest filled and the lowest empty state are means over any states that are degenerate with them. Those within 0.3 eV can differ, since a flatter band nearby can outweigh that state.", "These states are calculated without spin–orbit coupling, which would split Hg 5d and Sn 5p.", "The remaining notes are on the crystal's structure and ground state.", "The ground state's two gaps alone don't show whether spin–orbit coupling has inverted the bands.", "r²SCAN+rVV10 puts Cu's and Ag's filled d levels too high, so such a compound's gap is typically 0.6 to 1.1 eV too narrow, and can close."], "caution": "Some of these results are doubtful; see the notes after them.", "structure": {"cell": {"a": 5.719, "c": 11.889}, "sites": [["Ag", "4d", 0, 0.5, 0.25], ["Hg", "2a", 0, 0, 0], ["Sn", "2b", 0, 0, 0.5], ["S", "8i", 0.2385, 0.2385, 0.3772]], "relaxed_in": "r²SCAN+rVV10", "starting_structure": "a calculated one from the Alexandria database"}, "values": {"filled_shells": {"Ag 4d": {"electrons_per_atom": 9.8, "centre_eV": -3.16, "lower_mark_eV": -4.5, "upper_mark_eV": -1.3}, "Hg 5d": {"electrons_per_atom": 10.0, "centre_eV": -6.81, "lower_mark_eV": -7.2, "upper_mark_eV": -5.2}, "Sn 5s": {"electrons_per_atom": 1.2, "centre_eV": -8.95, "lower_mark_eV": -14.0, "upper_mark_eV": -5.0}, "Sn 5p": {"electrons_per_atom": 1.9, "centre_eV": null, "lower_mark_eV": null, "upper_mark_eV": -2.0}, "S 3p": {"electrons_per_atom": 4.8, "centre_eV": -3.16, "lower_mark_eV": -6.1, "upper_mark_eV": -0.7}}, "shares_within_0.3_eV_of_the_valence_band_top_percent": {"S 3p": 67, "Ag 4d": 28, "Hg 5d": 2, "Sn 5p": 1, "the rest": 3}, "shares_within_0.3_eV_of_the_conduction_band_bottom_percent": {"S 3p": 26, "Sn 5s": 12, "Ag 4d": 5, "Hg 5d": 1, "the rest": 57}, "shares_of_the_highest_filled_state_percent": {"S 3p": 69, "Ag 4d": 28, "Hg 5d": 2, "Sn 5p": 1, "the rest": 2}, "shares_of_the_lowest_empty_state_percent": {"S 3p": 14, "Sn 5s": 14, "Ag 4d": 2, "the rest": 70}}, "ground_state": {"method": "r²SCAN+rVV10", "program": "our DFT code", "energy_above_hull_meV_per_atom": 21, "magnetic_order": "none"}, "notes_on_the_results": {"notes": ["Part of Sn 5p lies far down, among the s bands, which pull its lower mark down to −13.2 eV, and can pull its centre too, which comes out at −6.30 eV, so neither is given as a value.", "At the conduction-band bottom the band is so light that few k-points lie near it, so the shares within 0.3 eV of it may be off by 10 points.", "The rest of the states lies in shells that aren't named, such as most elements' outer s, or in no orbital, as between the atoms. At the conduction-band bottom it is so large that the named shells are a poor description. Most metals' empty p shells aren't projected on, so their neighbours' counts and shares take in part of that weight."]}, "run_times": {"this_property": ["Our DFT code, r²SCAN+rVV10 single point with density of states (8 atoms, 6×6×6 k-mesh, 11×11×11 k-mesh for the density of states): 19 s on 16 vCPUs (AMD EPYC)."]}}